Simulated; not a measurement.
{"subject": "Diffusion of Sb in place of Si, with one Si vacancy, along the Σ11 (113)[1-10] symmetric tilt boundary of NiSi2 (fluorite)", "series": ["Vacancies, alone or with a guest, diffusing along the Σ11 (113)[1-10] symmetric tilt boundary of NiSi2 (fluorite), in which the moving element changes", "Diffusion of Sb in place of Si, with one Si vacancy, along grain boundaries of NiSi2 (fluorite), in which the boundary changes"], "method": "Plane-wave PAW r²SCAN, at a cutoff of 480 eV, with no spin–orbit coupling, zero-point energy, tunnelling or entropy. The periodic cell has 126 sites and one defect, 8.5 Å from its images. Its size is fixed, as are the atoms at its second boundary, 11.7 Å away. The perfect crystal's cell has 96 sites, and meshes that are about as dense. A learned potential proposed the defect's forms and the hops between them, some of several atoms at once, within about 4.5 Å of the boundary. An optimiser of ours then relaxed on r²SCAN's forces the forms that might be lowest, and the forms and saddles of the lowest routes, aiming at 0.03 eV/Å, on 5 k-points and with a Gaussian smearing of 0.25 eV. Those runs had no spin. It passed by those of the host's hops that the potential, corrected by the case's DFT results, put about 0.3 eV or more under their route's top. Hops in which atoms pass from site to site in a ring round the cell, or that take an antisite about half its width from the rest of the defect, were left out. Each relaxed hop was traced from end to end, in steps that move no atom by more than about 1 Å, so a short one may have no points but its ends and its top. No frequencies were calculated. Each energy is a single point on 35 k-points, with a search for lower electronic states, extrapolated from a smearing of 0.15 eV. There the program solves a few k-points and interpolates to the rest, and the search's trials take a coarser mesh. The other methods are such single points on r²SCAN's deciding structures, on 35 k-points, scaled to their own volume of NiSi2: PBEsol (360 eV, lengths × 1.0007) and RPBE (360 eV, lengths × 1.0174). Lengths, charges and moments are r²SCAN's. A route is a chain of hops that carries Sb on without end, at least partly along the named direction, and its migration barrier is its highest point over that defect's lowest form. A guest and its vacancy or extra atom travel together, within about half the cell's width, so routes on which they part are left out. Of the host's atoms only Si was sent from site to site, so forms and routes with antisites weren't sought, though any that turned up count. They could raise or lower the barrier. Each migration barrier counts from the lowest state in its own cell, so where the boundary binds the mover it can have a higher one than the crystal and still carry more.", "known_errors": "In random cases without a gap, a second search, twice as hard and on another potential, changed the easiest direction's value by 0.03 eV on average (2% of the mean value), and by over 0.1 eV in 4 of 32, and the other direction's by 0.02 eV on average (1% of the mean value), and by over 0.1 eV in 3 of 32. In tests, mostly of metals' grain boundaries, a new search in a cell of about twice the area changed the easiest direction's value by 0.15 eV on average (8% of the mean value), and by over 0.1 eV in 7 of 12, and the other direction's by 0.13 eV on average (6% of the mean value), and by over 0.1 eV in 3 of 11. One ordered boundary or interface at 0 K isn't a real one, which is more disordered and has many routes. ", "lab_check": "Too few measurements could be compared to pass or fail our migration barriers in conducting compounds. The mean error of r²SCAN was 1.56 eV for 3 loosely measured activation energies of guests in films of TiN (205% of their size, with all of ours too high). Such measurements disagree widely, and a film may have open gaps between its grains.", "clean_boundary": {"method": "r²SCAN", "crystal": "fluorite", "sigma": 11, "disorientation_deg": 50.48, "energy_J_m2": 0.734, "excess_volume_A": 0.31, "work_of_separation_J_m2": 2.15, "roomiest_hole_radius_A": 2.31, "roomiest_hole_radius_in_the_bulk_A": 2.33, "repeat_in_coincidence_cells": 1, "found_by": "A search of 2,707 trials on interatomic potentials, ranked by the learned PET-MAD, varied the grains' slide, the boundary's number of atoms and its repeat, at the crystal's composition. r²SCAN relaxed the lowest candidates, and this is the lowest of those that ended soundly, or the simplest that ties with it.", "parted_faces": "That work of separation is to the faces that its cut leaves. "}, "doubts": ["Some of these results are doubtful; see the notes after them."], "in_the_perfect_crystal": [{"defect": "Sb in place of Si, with one Si vacancy", "searched": {"PET-MAD": {"starts": 101, "forms": 7, "paths": 9}, "r²SCAN": {"forms": 2, "paths": 2}}, "forms": [{"form": "A", "Sb": {"neighbours_A": {"Ni": [2.42, 2.42, 2.53, 2.53], "Si": [2.8, 2.8, 2.8, 2.8, 3.0]}, "next_atom_beyond_those_A": 3.59, "Voronoi_volume_A3": 17.7, "from_the_nearest_Si_site_A": 0.26, "Bader_charge_e": 0.34}, "emptiest_Si_site_before_it_was_emptied": {"neighbours_A": {"Ni": [2.33, 2.33, 2.33, 2.33], "Si": [2.69, 2.69, 2.69, 2.69, 2.69, 2.69]}, "next_atom_beyond_those_A": 3.81, "Voronoi_volume_A3": 14.0}, "nearest_atom_to_that_site_now_A": 2.41, "Sb_to_that_A": 2.43, "over_the_lowest_form_eV": {"r²SCAN": 0.0}}, {"form": "B", "Sb": {"neighbours_A": {"Ni": [2.42, 2.46, 2.46, 2.47], "Si": [2.79, 2.79, 2.79, 2.8, 2.8, 2.8]}, "next_atom_beyond_those_A": 3.82, "Voronoi_volume_A3": 15.9, "from_the_nearest_Si_site_A": 0.02, "Bader_charge_e": 0.3}, "emptiest_Si_site_before_it_was_emptied": {"neighbours_A": {"Ni": [2.33, 2.33, 2.33, 2.33], "Si": [2.69, 2.69, 2.69, 2.69, 2.69, 2.69]}, "next_atom_beyond_those_A": 3.81, "Voronoi_volume_A3": 14.0}, "nearest_atom_to_that_site_now_A": 2.41, "Sb_to_that_A": 3.79, "over_the_lowest_form_eV": {"r²SCAN": 0.73}}], "main_hops": [{"hop": 1, "between_forms": ["A", "A"], "atoms_that_move_A": [["Sb", 2.17]], "Sb_at_the_top": {"neighbours_A": {"Ni": [2.33, 2.33]}, "next_atom_beyond_those_A": 2.9, "Voronoi_volume_A3": 18.9, "Bader_charge_e": 0.47}, "top_over_its_two_ends_eV": {"r²SCAN": [1.2, 1.2]}, "top_over_the_lowest_form_eV": {"r²SCAN": 1.2}}, {"hop": 2, "between_forms": ["A", "B"], "atoms_that_move_A": [["Si", 2.52]], "Si_at_the_top": {"neighbours_A": {"Ni": [2.15, 2.17]}, "next_atom_beyond_those_A": 2.7, "Voronoi_volume_A3": 17.3, "Bader_charge_e": 0.57}, "top_over_its_two_ends_eV": {"r²SCAN": [1.58, 0.85]}, "top_over_the_lowest_form_eV": {"r²SCAN": 1.58}}], "lowest_route_in_any_direction": {"hops_in_a_repeat": 6, "repeat_A": 3.8, "highest_hop": 2, "migration_barrier_eV": {"r²SCAN": 1.58, "PBEsol": 1.43, "RPBE": 1.36}}}], "at_the_boundary": [{"defect": "Sb in place of Si, with one Si vacancy", "searched": {"PET-MAD": {"starts": 538, "forms": 190, "paths": 516}, "r²SCAN": {"forms": 31, "paths": 19, "further_tops_looked_at": 26}}, "forms": [{"form": "A", "Sb": {"height_A": 0.01, "neighbours_A": {"Ni": [2.52, 2.7, 2.71, 2.74, 2.74], "Si": [2.8, 2.99, 2.99, 3.0, 3.02, 3.02, 3.26, 3.27]}, "next_atom_beyond_those_A": 3.91, "Voronoi_volume_A3": 18.6, "from_the_nearest_Si_site_A": 0.6, "Bader_charge_e": 0.39}, "emptiest_Si_site_before_it_was_emptied": {"height_A": 0.0, "neighbours_A": {"Ni": [2.37, 2.37, 2.4], "Si": [2.4, 2.45, 2.66, 2.66]}, "next_atom_beyond_those_A": 3.23, "Voronoi_volume_A3": 14.8}, "nearest_atom_to_that_site_now_A": 1.68, "Sb_to_that_A": 3.22, "host_atoms_well_off_their_sites": 1, "over_the_lowest_form_eV": {"r²SCAN": 0.0}}, {"form": "B", "Sb": {"height_A": 1.23, "neighbours_A": {"Ni": [2.45, 2.51, 2.54, 2.58], "Si": [2.65, 2.85, 2.89, 2.89]}, "next_atom_beyond_those_A": 3.21, "Voronoi_volume_A3": 18.2, "from_the_nearest_Si_site_A": 0.21, "Bader_charge_e": 0.3}, "emptiest_Si_site_before_it_was_emptied": {"height_A": 0.0, "neighbours_A": {"Ni": [2.37, 2.37, 2.4], "Si": [2.4, 2.45, 2.66, 2.66]}, "next_atom_beyond_those_A": 3.23, "Voronoi_volume_A3": 14.8}, "nearest_atom_to_that_site_now_A": 1.64, "Sb_to_that_A": 3.19, "host_atoms_well_off_their_sites": 4, "over_the_lowest_form_eV": {"r²SCAN": 0.52}}, {"form": "C", "Sb": {"height_A": 0.21, "neighbours_A": {"Ni": [2.42, 2.52, 2.57], "Si": [2.71, 2.75, 2.91]}, "next_atom_beyond_those_A": 3.27, "Voronoi_volume_A3": 20.4, "from_the_nearest_Si_site_A": 0.32, "Bader_charge_e": 0.16}, "emptiest_Si_site_before_it_was_emptied": {"height_A": 2.09, "neighbours_A": {"Ni": [2.33, 2.34, 2.36, 2.38], "Si": [2.54, 2.6, 2.71, 2.74, 2.76, 2.85]}, "next_atom_beyond_those_A": 3.77, "Voronoi_volume_A3": 14.1}, "nearest_atom_to_that_site_now_A": 2.26, "Sb_to_that_A": 2.26, "host_atoms_well_off_their_sites": 1, "over_the_lowest_form_eV": {"r²SCAN": 1.42}}, {"form": "D", "Sb": {"height_A": 1.96, "neighbours_A": {"Ni": [2.48, 2.49, 2.49, 2.5], "Si": [2.68, 2.7, 2.83, 2.87, 2.89, 2.94]}, "next_atom_beyond_those_A": 3.76, "Voronoi_volume_A3": 16.4, "from_the_nearest_Si_site_A": 0.14, "Bader_charge_e": 0.22}, "emptiest_Si_site_before_it_was_emptied": {"height_A": 0.0, "neighbours_A": {"Ni": [2.29, 2.29, 2.5], "Si": [2.4, 2.45, 2.54, 2.54]}, "next_atom_beyond_those_A": 3.35, "Voronoi_volume_A3": 15.3}, "nearest_atom_to_that_site_now_A": 2.16, "Sb_to_that_A": 3.97, "over_the_lowest_form_eV": {"r²SCAN": 1.98}}, {"form": "E", "Sb": {"height_A": 0.86, "neighbours_A": {"Ni": [2.38, 2.44, 2.55], "Si": [2.67, 2.71, 2.81, 2.86, 2.94]}, "next_atom_beyond_those_A": 3.18, "Voronoi_volume_A3": 17.6, "from_the_nearest_Si_site_A": 1.35, "Bader_charge_e": 0.37}, "emptiest_Si_site_before_it_was_emptied": {"height_A": 1.33, "neighbours_A": {"Ni": [2.34, 2.35, 2.38, 2.41], "Si": [2.6, 2.66, 2.66, 2.74, 2.76]}, "next_atom_beyond_those_A": 3.23, "Voronoi_volume_A3": 14.8}, "nearest_atom_to_that_site_now_A": 1.96, "Sb_to_that_A": 1.96, "host_atoms_well_off_their_sites": 1, "over_the_lowest_form_eV": {"r²SCAN": 2.16}}, {"form": "F", "Sb": {"height_A": 0.06, "neighbours_A": {"Ni": [2.39, 2.45, 2.61], "Si": [2.65, 2.66, 2.67, 2.67]}, "next_atom_beyond_those_A": 3.29, "Voronoi_volume_A3": 17.4, "from_the_nearest_Si_site_A": 1.25, "Bader_charge_e": 0.09}, "emptiest_Si_site_before_it_was_emptied": {"height_A": 3.06, "neighbours_A": {"Ni": [2.25, 2.29, 2.37, 2.38], "Si": [2.56, 2.66, 2.69, 2.76, 2.85]}, "next_atom_beyond_those_A": 3.28, "Voronoi_volume_A3": 14.5}, "nearest_atom_to_that_site_now_A": 2.27, "Sb_to_that_A": 3.42, "host_atoms_well_off_their_sites": 1, "over_the_lowest_form_eV": {"r²SCAN": 2.22}}, {"form": "G", "Sb": {"height_A": 1.95, "neighbours_A": {"Ni": [2.46, 2.46, 2.51, 2.53], "Si": [2.74, 2.86, 2.89, 2.93, 2.94, 2.99]}, "next_atom_beyond_those_A": 3.82, "Voronoi_volume_A3": 17.3, "from_the_nearest_Si_site_A": 0.28, "Bader_charge_e": 0.28}, "emptiest_Si_site_before_it_was_emptied": {"height_A": 2.09, "neighbours_A": {"Ni": [2.33, 2.34, 2.36, 2.38], "Si": [2.54, 2.6, 2.71, 2.74, 2.76, 2.85]}, "next_atom_beyond_those_A": 3.77, "Voronoi_volume_A3": 14.1}, "nearest_atom_to_that_site_now_A": 2.15, "Sb_to_that_A": 3.62, "host_atoms_well_off_their_sites": 1, "over_the_lowest_form_eV": {"r²SCAN": 2.71}}], "main_hops": [{"hop": 1, "between_forms": ["E", "one that isn't listed"], "atoms_that_move_A": [["Si", 1.32], ["Si", 1.13], ["Si", 0.99], ["Sb", 0.98]], "Sb_at_the_top": {"height_A": 0.86, "neighbours_A": {"Ni": [2.38, 2.44, 2.55], "Si": [2.67, 2.71, 2.81, 2.86, 2.94]}, "next_atom_beyond_those_A": 3.18, "Voronoi_volume_A3": 17.6, "Bader_charge_e": 0.37}, "top": "Its higher end, as no barrier was found between the two.", "top_over_the_lowest_form_eV": {"r²SCAN": 2.16}}, {"hop": 2, "between_forms": ["E", "B"], "atoms_that_move_A": [["Sb", 1.94], ["Si", 0.99], ["Si", 0.88], ["Si", 0.84]], "Sb_at_the_top": {"height_A": 1.22, "neighbours_A": {"Ni": [2.39, 2.39]}, "next_atom_beyond_those_A": 2.65, "Voronoi_volume_A3": 17.8, "Bader_charge_e": 0.39}, "top_over_its_two_ends_eV": {"r²SCAN": [0.07, 1.71]}, "top_over_the_lowest_form_eV": {"r²SCAN": 2.23}}, {"hop": 3, "between_forms": ["one that isn't listed", "G"], "atoms_that_move_A": [["Si", 2.17]], "Si_at_the_top": {"height_A": 1.9, "neighbours_A": {"Ni": [2.16, 2.19], "Si": [2.48]}, "next_atom_beyond_those_A": 2.81, "Voronoi_volume_A3": 17.2, "Bader_charge_e": 0.5}, "top_over_the_lowest_form_eV": {"r²SCAN": 3.02}}, {"hop": 4, "between_forms": ["F", "C"], "atoms_that_move_A": [["Si", 2.74], ["Sb", 1.07]], "Sb_at_the_top": {"height_A": 0.09, "neighbours_A": {"Ni": [2.46, 2.48, 2.53], "Si": [2.69, 2.73, 2.78, 2.91]}, "next_atom_beyond_those_A": 3.24, "Voronoi_volume_A3": 18.6, "Bader_charge_e": 0.14}, "top_over_its_two_ends_eV": {"r²SCAN": [0.86, 1.66]}, "top_over_the_lowest_form_eV": {"r²SCAN": 3.07}}, {"hop": 5, "between_forms": ["G", "D"], "atoms_that_move_A": [["Si", 2.23]], "Si_at_the_top": {"height_A": 0.77, "neighbours_A": {"Ni": [2.23, 2.26]}, "next_atom_beyond_those_A": 2.51, "Voronoi_volume_A3": 17.1, "Bader_charge_e": 0.42}, "top_over_its_two_ends_eV": {"r²SCAN": [0.39, 1.12]}, "top_over_the_lowest_form_eV": {"r²SCAN": 3.1}}], "lowest_route_along_[1-10]": {"highest_hop": 2, "migration_barrier_eV": {"r²SCAN": 2.23, "PBEsol": 2.03, "RPBE": 1.93}}, "lowest_route_along_[33-2]": {"hops_in_a_repeat": 21, "repeat_A": {"[1-10]": 1.9, "[33-2]": 6.32}, "highest_hop": 5, "migration_barrier_eV": {"r²SCAN": 3.1, "PBEsol": 2.85, "RPBE": 2.74}}}], "result": {"in the perfect crystal": {"migration_barrier_eV": {"r²SCAN": 1.58, "PBEsol": 1.43, "RPBE": 1.36}}, "along [1-10]": {"migration_barrier_eV": {"r²SCAN": 2.23, "PBEsol": 2.03, "RPBE": 1.93}}, "along [33-2]": {"migration_barrier_eV": {"r²SCAN": 3.1, "PBEsol": 2.85, "RPBE": 2.74}}, "segregation_energy_eV_negative_if_bound": {"r²SCAN": -1.53, "PBEsol": -1.61, "RPBE": -1.58}, "easiest_top_over_the_lowest_state_in_the_perfect_crystal_eV": {"r²SCAN": 0.7, "PBEsol": 0.41, "RPBE": 0.35}, "easiest_direction_less_the_perfect_crystal_eV": {"r²SCAN": 0.65, "PBEsol": 0.59, "RPBE": 0.56}, "agreement": "The methods agree on the sign. In r²SCAN, PBEsol and RPBE the migration barrier is higher along the boundary. They span 0.09 eV, or 14% of the largest.", "with_the_segregation_energy_counted": {"about": "That difference plus the segregation energy is the change in the activation energy of the flux that this defect carries, while it's dilute and in equilibrium with the perfect crystal. A strongly bound one soon fills its sites, and then gains less. Another defect may carry more.", "easiest_direction_less_the_perfect_crystal_eV": {"r²SCAN": -0.89, "PBEsol": -1.02, "RPBE": -1.01}, "agreement": "The methods agree on the sign. In r²SCAN, PBEsol and RPBE that flux has a lower activation energy along the boundary. They span 0.13 eV, or 13% of the largest."}, "log10_rates": {"about": "The common logarithm of (kT/h) exp(−E/kT), per second, with that migration barrier as E. The prefactor is assumed, and entropies and correlation are left out, so it may be off by a few powers of ten. It's for a defect that is already there.", "at_100_C": {"easiest direction": {"r²SCAN": -17.2, "PBEsol": -14.5, "RPBE": -13.2, "spread": 4.0}, "perfect crystal": {"r²SCAN": -8.4, "PBEsol": -6.4, "RPBE": -5.5, "spread": 2.9}}, "at_400_C": {"easiest direction": {"r²SCAN": -3.5, "PBEsol": -2.1, "RPBE": -1.3, "spread": 2.2}, "perfect crystal": {"r²SCAN": 1.3, "PBEsol": 2.4, "RPBE": 3.0, "spread": 1.7}}}}, "structures": {"of": "Sb in place of Si, with one Si vacancy, at the boundary, relaxed in r²SCAN", "cell_A": [[5.7128, -6.3158, 0.0], [5.7128, 6.3158, 0.0], [0.0, 0.0, 23.3645]], "boundary_at_z_A": 11.68, "symbols": "Ni Ni Ni Ni Ni Ni Ni Ni Ni Si Si Si Si Si Si Si Si Si Si Si Si Ni Ni Ni Ni Ni Ni Ni Ni Ni Ni Ni Ni Ni Ni Ni Ni Ni Ni Ni Ni Ni Ni Ni Ni Ni Ni Ni Ni Ni Ni Ni Ni Ni Si Si Si Si Si Si Si Si Si Si Si Si Si Si Si Si Si Si Si Si Si Si Si Si Si Si Si Si Si Si Si Si Si Si Si Si Si Si Si Si Si Si Si Si Si Si Si Si Si Si Si Si Si Si Si Si Si Si Si Si Si Si Si Si Si Si Si Si Si Si Sb", "lowest_form_A": [[1.74, 0.5, 0.0], [1.96, 3.96, 1.94], [1.96, 3.96, 21.42], [5.55, 0.5, 0.0], [5.77, 3.96, 1.94], [5.77, 3.96, 21.42], [9.36, 0.5, 0.0], [9.58, 3.96, 1.94], [9.58, 3.96, 21.42], [1.29, 2.95, 0.0], [3.23, 4.45, 0.0], [5.58, 6.23, 1.33], [5.58, 6.23, 22.03], [5.1, 2.95, 0.0], [7.04, 4.45, 0.0], [9.38, 6.23, 1.33], [9.38, 6.23, 22.03], [8.91, 2.95, 0.0], [10.85, 4.45, 0.0], [13.19, 6.23, 1.33], [13.19, 6.23, 22.03], [3.79, 1.08, 3.35], [3.82, 4.6, 5.14], [1.89, 1.72, 6.52], [1.9, 5.27, 8.32], [3.73, 2.36, 9.68], [3.87, 5.6, 11.68], [3.72, 2.36, 13.69], [1.9, 5.26, 15.04], [1.88, 1.72, 16.84], [3.81, 4.6, 18.22], [3.79, 1.08, 20.02], [7.6, 1.09, 3.36], [7.62, 4.6, 5.14], [5.7, 1.73, 6.55], [5.72, 5.23, 8.33], [7.6, 2.36, 9.79], [7.7, 5.77, 11.68], [7.6, 2.36, 13.58], [5.72, 5.23, 15.04], [5.7, 1.73, 16.81], [7.62, 4.6, 18.22], [7.6, 1.09, 20.0], [11.4, 1.08, 3.35], [11.43, 4.61, 5.14], [9.52, 1.72, 6.56], [9.53, 5.2, 8.33], [11.47, 2.4, 9.76], [11.43, 5.88, 11.68], [11.46, 2.39, 13.6], [9.53, 5.2, 15.04], [9.52, 1.72, 16.8], [11.43, 4.6, 18.23], [11.4, 1.08, 20.02], [1.86, 1.62, 2.09], [3.84, 3.44, 3.07], [1.91, 5.13, 3.86], [1.89, 0.53, 4.56], [3.8, 2.29, 5.35], [1.9, 4.05, 6.32], [3.82, 5.79, 7.12], [3.79, 1.16, 7.8], [1.88, 2.93, 8.56], [3.81, 4.66, 9.57], [-0.04, 0.08, 10.39], [4.37, 3.29, 11.68], [-0.04, 0.08, 12.98], [3.81, 4.66, 13.79], [1.87, 2.93, 14.8], [3.79, 1.16, 15.56], [3.81, 5.78, 16.24], [1.9, 4.04, 17.05], [3.8, 2.29, 18.01], [1.89, 0.53, 18.8], [1.9, 5.14, 19.5], [3.84, 3.44, 20.3], [1.86, 1.62, 21.27], [5.68, 1.62, 2.09], [7.65, 3.44, 3.07], [5.72, 5.13, 3.87], [5.7, 0.54, 4.58], [7.61, 2.29, 5.37], [5.72, 4.04, 6.34], [7.63, 5.78, 7.12], [7.61, 1.21, 7.84], [5.7, 2.88, 8.65], [7.61, 4.71, 9.61], [3.87, 0.12, 10.34], [6.3, 1.87, 11.68], [8.32, 3.45, 11.68], [3.87, 0.12, 13.03], [7.61, 4.71, 13.75], [5.7, 2.87, 14.72], [7.61, 1.2, 15.52], [7.62, 5.77, 16.25], [5.72, 4.03, 17.03], [7.61, 2.29, 17.99], [5.7, 0.54, 18.79], [5.71, 5.13, 19.5], [7.65, 3.44, 20.3], [5.68, 1.62, 21.27], [9.48, 1.62, 2.09], [11.45, 3.44, 3.06], [9.52, 5.13, 3.86], [9.51, 0.54, 4.59], [11.41, 2.29, 5.35], [9.53, 4.03, 6.34], [11.42, 5.79, 7.12], [11.43, 1.19, 7.85], [9.52, 2.87, 8.67], [11.46, 4.73, 9.63], [7.72, 0.07, 10.4], [10.72, 3.43, 11.68], [7.72, 0.06, 12.96], [11.45, 4.73, 13.73], [9.52, 2.87, 14.7], [11.43, 1.19, 15.52], [11.42, 5.78, 16.25], [9.53, 4.02, 17.03], [11.4, 2.29, 18.01], [9.51, 0.54, 18.78], [9.52, 5.13, 19.5], [11.45, 3.44, 20.3], [9.48, 1.62, 21.27], [1.9, 1.97, 11.68]], "top_of_the_easiest_route_A": [[1.74, 0.5, 0.0], [1.96, 3.96, 1.94], [1.96, 3.96, 21.42], [5.55, 0.5, 0.0], [5.77, 3.96, 1.94], [5.77, 3.96, 21.42], [9.36, 0.5, 0.0], [9.58, 3.96, 1.94], [9.58, 3.96, 21.42], [1.29, 2.95, 0.0], [3.23, 4.45, 0.0], [5.58, 6.23, 1.33], [5.58, 6.23, 22.03], [5.1, 2.95, 0.0], [7.04, 4.45, 0.0], [9.38, 6.23, 1.33], [9.38, 6.23, 22.03], [8.91, 2.95, 0.0], [10.85, 4.45, 0.0], [13.19, 6.23, 1.33], [13.19, 6.23, 22.03], [3.76, 1.09, 3.35], [3.8, 4.62, 5.14], [1.82, 1.73, 6.52], [1.93, 5.27, 8.3], [3.57, 2.23, 9.69], [3.78, 5.82, 11.72], [4.01, 2.35, 13.5], [1.96, 5.15, 15.05], [1.95, 1.71, 16.77], [3.84, 4.58, 18.24], [3.8, 1.08, 20.01], [7.56, 1.09, 3.35], [7.6, 4.61, 5.14], [5.63, 1.73, 6.54], [5.71, 5.24, 8.33], [7.3, 2.31, 9.81], [7.9, 5.44, 11.84], [7.59, 2.28, 13.76], [5.75, 5.24, 15.06], [5.73, 1.7, 16.83], [7.65, 4.59, 18.22], [7.62, 1.08, 20.02], [11.36, 1.1, 3.35], [11.41, 4.61, 5.12], [9.41, 1.75, 6.55], [9.54, 5.17, 8.35], [11.25, 2.56, 9.72], [11.58, 5.83, 11.74], [11.44, 2.35, 13.58], [9.58, 5.22, 15.08], [9.56, 1.7, 16.83], [11.46, 4.58, 18.24], [11.44, 1.08, 20.0], [1.84, 1.62, 2.09], [3.83, 3.44, 3.06], [1.89, 5.14, 3.85], [1.85, 0.54, 4.57], [3.74, 2.3, 5.35], [1.89, 4.06, 6.28], [3.81, 5.81, 7.12], [3.74, 1.13, 7.76], [1.79, 2.99, 8.51], [3.83, 4.69, 9.64], [3.16, 3.39, 11.66], [0.09, 0.01, 12.93], [3.89, 4.68, 13.74], [1.99, 2.82, 14.64], [3.86, 1.19, 15.48], [3.85, 5.76, 16.26], [1.94, 3.99, 17.04], [3.82, 2.28, 18.0], [1.92, 0.53, 18.76], [1.93, 5.12, 19.5], [3.84, 3.43, 20.31], [1.88, 1.62, 21.27], [5.65, 1.62, 2.09], [7.64, 3.44, 3.06], [5.7, 5.14, 3.86], [5.66, 0.55, 4.57], [7.54, 2.31, 5.35], [5.69, 4.04, 6.34], [7.6, 5.78, 7.13], [7.51, 1.21, 7.84], [5.5, 2.91, 8.66], [7.62, 4.59, 9.6], [4.0, 0.01, 10.42], [5.96, 1.81, 12.1], [8.1, 3.18, 11.74], [3.92, 0.07, 13.01], [7.68, 4.58, 13.89], [5.74, 2.92, 14.79], [7.66, 1.1, 15.62], [7.66, 5.77, 16.25], [5.74, 4.03, 17.06], [7.64, 2.28, 18.01], [5.72, 0.52, 18.8], [5.74, 5.13, 19.5], [7.65, 3.43, 20.3], [5.68, 1.62, 21.27], [9.46, 1.63, 2.09], [11.45, 3.44, 3.06], [9.5, 5.14, 3.86], [9.46, 0.55, 4.58], [11.34, 2.3, 5.36], [9.5, 4.04, 6.33], [11.41, 5.78, 7.1], [11.32, 1.23, 7.82], [9.31, 2.84, 8.67], [11.51, 4.79, 9.62], [7.71, 0.12, 10.37], [10.07, 1.82, 11.67], [12.13, 3.49, 11.71], [7.72, 0.09, 13.07], [11.46, 4.68, 13.8], [9.57, 2.86, 14.74], [11.46, 1.18, 15.5], [11.48, 5.75, 16.27], [9.57, 4.01, 17.05], [11.47, 2.28, 17.99], [9.53, 0.52, 18.8], [9.54, 5.12, 19.5], [11.46, 3.42, 20.31], [9.5, 1.62, 21.27], [1.4, 0.91, 10.47]]}, "notes_on_the_results": {"doubts": ["For Sb in place of Si, with one Si vacancy, at the boundary: in this narrow cell it can travel through its periodic image, by a closed row of displaced atoms or by leaving a part of itself behind, which is no lone defect's route. Such forms, and the hops whose proposed paths do so, were set aside. "]}, "run_times": ["search for forms and paths on the learned potential PET-MAD, 3 runs (125 atoms): 58 to 4,990 s each on 16 vCPUs (AMD EPYC, AMD EPYC 9755).", "r²SCAN relaxations of forms, paths and saddles in the DFT code, 21 runs (125 atoms): 12 to 107 s each on one H100.", "force constants on the learned potential PET-MAD, from which DFT's optimiser starts, 14 runs (125 atoms): 48 to 204 s each on 8 vCPUs (AMD EPYC, AMD EPYC 9755, Intel Xeon).", "search for forms and paths on the learned potential PET-MAD, 21 runs (95 to 125 atoms): 4 to 971 s each on 8 vCPUs (AMD EPYC, AMD EPYC 9755, Intel Xeon).", "r²SCAN single point, with a search for lower electronic states, in the DFT code, 11 runs (125 atoms): 30 to 47 s each on one H100.", "PBEsol stresses of the perfect crystal, for its lattice, in the DFT code (3 atoms): 6 s on 16 vCPUs (AMD EPYC).", "PBEsol single point, with a search for lower electronic states, in the DFT code, 8 runs (95 to 126 atoms): 172 to 389 s each on 8 vCPUs (AMD EPYC, AMD EPYC 9755).", "RPBE stresses of the perfect crystal, for its lattice, in the DFT code (3 atoms): 6 s on 16 vCPUs (AMD EPYC).", "RPBE single point, with a search for lower electronic states, in the DFT code, 8 runs (95 to 126 atoms): 176 to 449 s each on 8 vCPUs (AMD EPYC, AMD EPYC 9755).", "r²SCAN single point, with a search for lower electronic states, in the DFT code (126 atoms): 26 s on one H200.", "r²SCAN relaxations of forms, paths and saddles in the DFT code, 3 runs (95 atoms): 166 to 440 s each on 8 vCPUs (AMD EPYC 9755, Intel Xeon).", "r²SCAN single point, with a search for lower electronic states, in the DFT code, 5 runs (95 to 96 atoms): 431 to 614 s each on 8 vCPUs (AMD EPYC, AMD EPYC 9755)."]}